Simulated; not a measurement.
{"formula": "Cs3PmHo2S6", "space_group": "C2/m", "property": "relaxed structure and formation energy", "method": {"name": "r²SCAN+rVV10", "program": "our DFT code"}, "notes": ["A learned potential took the relaxation's first steps, and DFT finished it. No distortion of lower symmetry was looked for, except any that an order of spins or orbitals brings, so the crystal may be unstable against one.", "The hull is built from a list of measured and predicted phases of these elements, in the same method. Most of those were relaxed by a learned potential and then loosely by DFT, which in a few left the potential's cell as it was.", "The density takes Pm's mass number as 145.", "A label such as Cs1 counts that element's sites, in the structure's order.", "The formation energy is relative to bcc Cs, double hcp Pm, hcp Ho (taken without spin, though weak 5d moments would lower that metal by about 20 meV per atom in r²SCAN with 4f frozen) and orthorhombic S₈.", "Our list of phases has no other structure of this formula, so none was compared.", "Pm and Ho are calculated as trivalent, with their 4f electrons held in the core, so those moments and levels are left out. Their PAW files are pslibrary's, regenerated with an added f projector that was set by agreement with VASP.", "Holding 4f in the core leaves false steps in formation energy from one lanthanide to the next. The energy above the hull mostly cancels these steps. A frozen 4f shell overstates the lanthanides' contraction. In our r²SCAN tests against measured cells, insulators' volumes were typically 2% too large with Pr or Nd and 1 to 2% too small with Dy to Tm, against 0.5% too large with Y, La or Lu.", "Promethium has no stable isotope, so this crystal is radioactive.", "The gap in r²SCAN+rVV10 is usually too narrow, but the 4f levels that are left out, above all Pr's and Tb's, can really lie inside a wide gap, and make the real one narrower still."], "values": {"formation_energy_eV_per_atom": -2.164, "energy_above_hull_meV_per_atom": 5, "band_gap_eV": 2.4, "gap_is_direct": false, "least_direct_gap_eV": 2.7, "density_g_per_cm3": 5.1, "volume_Å3_per_atom": 28.93, "magnetic_order_without_4f_moments": "none", "dimensions_of_bonding": 3, "is_polar": false, "nearest_neighbours_Å": {"Ho–S": 2.75, "Pm–S": 2.83, "Cs–S": 3.43}, "neighbours": {"Cs1": "6 S (2 at 3.43 and 4 at 3.48 Å)", "Cs2": "6 S (2 at 3.43 and 4 at 3.48 Å)", "Pm": "6 S at 2.83 Å [PmS₆ octahedron, angles 85 to 95°]", "Ho": "6 S (2 at 2.75 and 4 at 2.76 Å) [HoS₆ octahedron, angles 84 to 94°]", "S1": "2 Ho at 2.75 Å, 1 Pm at 2.83 Å and 3 Cs (1 at 3.43 and 2 at 3.48 Å)", "S2": "2 Ho at 2.76 Å, 1 Pm at 2.83 Å and 3 Cs (1 at 3.43 and 2 at 3.48 Å)"}, "lowest_mixture_of_other_formulas": [{"formula": "CsHoS2", "space_group": "P6_3/mmc", "share_of_atoms": 0.667, "formation_energy_eV_per_atom": -2.181, "structure_is_from": "the Materials Project"}, {"formula": "CsPmS2", "space_group": "P6_3/mmc", "share_of_atoms": 0.333, "formation_energy_eV_per_atom": -2.147, "structure_is_by_analogy": true}], "energy_above_that_mixture_meV_per_atom": 5}, "structure": {"cell": {"a": 7.067, "b": 12.241, "c": 8.365, "beta": 106.36}, "sites": [["Cs", "2a", 0, 0, 0], ["Cs", "4g", 0, 0.3349, 0], ["Pm", "2d", 0, 0.5, 0.5], ["Ho", "4h", 0, 0.1668, 0.5], ["S", "4i", 0.2194, 0, 0.6833], ["S", "8j", 0.2323, 0.3291, 0.684]], "relaxed_in": "r²SCAN+rVV10", "before_relaxation": {"source": "a calculated one from the Alexandria database", "space_group": "C2/m", "cell": {"a": 7.157, "b": 12.396, "c": 8.418, "beta": 106.47}, "sites": [["Cs", "2a", 0, 0, 0], ["Cs", "4g", 0, 0.3343, 0], ["Pm", "2d", 0, 0.5, 0.5], ["Ho", "4h", 0, 0.1667, 0.5], ["S", "4i", 0.2197, 0, 0.682], ["S", "8j", 0.2313, 0.3295, 0.6824]]}}, "notes_on_the_results": {"notes": ["Through its 6 S, Pm shares edges with 6 Ho. Through its 6 S, Ho shares edges with 3 Pm and 3 Ho. That count leaves out Cs.", "No moments survive from a start with parallel spins.", "The band gap is indirect, from Γ to the zone-boundary point k = (0, 1, 0). The least direct gap lies at a point near k = (0.5, 0.39, −0.5). Here k is in the reciprocal axes of the conventional cell."], "on_the_method": {"known_error": "On compounds with a large volume per atom in our tests, it missed measured formation enthalpies by 0.06 eV per atom and volumes by 1.7% on average. Its competing phases and elements may have used any of our builds. Put on one zero, their energies agreed within 0.13 meV per atom in nine of ten, but about one magnetic run in fifty ended in another state."}}, "run_times": {"relaxation_and_ground_state": ["The learned potential PET-OMat, first guess at the structure, which DFT may not use (12 atoms): 8 s on 4 vCPUs (AMD EPYC).", "Our DFT code, r²SCAN+rVV10 single point (12 atoms, 24 k-points, spin-polarised): 38 s on 4 vCPUs (AMD EPYC).", "Our DFT code, r²SCAN+rVV10 single point (12 atoms, 108 k-points): 9 s on 16 vCPUs (Intel Xeon).", "Our DFT code, r²SCAN+rVV10 relaxation (12 atoms, 24 k-points, 5 steps): 37 s on 16 vCPUs (Intel Xeon).", "Our DFT code, r²SCAN+rVV10 single point with band energies, 3 runs (12 atoms, 30 k-points): from 7 s (bands at 36 k-points) to 47 s (bands at 77 k-points) on 16 vCPUs (Intel Xeon), summing to 65 s.", "Together these used 33 vCPU-minutes."]}}